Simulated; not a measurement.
{"formula": "MgSeO3", "space_group": "Pnma", "property": "point defect", "of": {"defect": "Zn on Mg's site"}, "method": {"name": "HSE06 supercell at one k-point, with the atoms held where r²SCAN left them after a search in PBEsol, and corrected for its size", "program": "VASP 6.6.1, with our DFT code for the band gap and the permittivities, and pydefect 0.10.1 for the correction"}, "notes": ["Charges from +2 to −2 were calculated, in a supercell of 80 atoms whose images lie 10.0 Å apart. There, at one mean-value k-point, away from Γ, VASP relaxed 18 defect structures with PBEsol, and then, with r²SCAN, the best at each charge that the defect held. A relaxation stops, often at its first step in the second functional, once it is predicted to gain under 4 meV more in the first or 8 meV in the second, and that gain is counted. One that runs out of steps may have up to 50 meV left. The size correction (after Kumagai and Oba) uses a static permittivity of 7.2 to 10.6 by axis.", "An electron that might trap itself beside it wasn't sought.", "The remaining notes are on the crystal's structure and ground state.", "A real form can lie above another if it is made at high pressure or temperature. DFT can also misrank two forms, as r²SCAN puts rutile above anatase, and hcp Co above bcc.", "The gap in r²SCAN is typically 20 to 30% too narrow, by our tests."], "caution": "Some of these results are doubtful; see the notes after them.", "structure": {"cell": {"a": 5.933, "b": 7.663, "c": 5.004}, "sites": [["Mg", "4a", 0, 0, 0], ["Se", "4c", 0.0224, 0.25, 0.4819], ["O", "4c", 0.0691, 0.25, 0.8208], ["O", "8d", 0.1825, 0.0787, 0.3619]], "relaxed_in": "r²SCAN", "starting_structure": "a calculated one from the Materials Project"}, "values": {"stable_charges": null, "transition_levels": null}, "ground_state": {"method": "r²SCAN", "program": "our DFT code", "energy_above_hull_meV_per_atom": 37, "magnetic_order": "none"}, "notes_on_the_results": {"notes": ["VASP then ran HSE06 on four of the defect's structures and on the perfect cell, with the atoms held. Those are the states that were stable in r²SCAN or might become so, and the hybrid hasn't tested any other charge. The valence-band top is the perfect cell's highest level, moved by r²SCAN's step from its k-point to the true top, and the gap of 5.6 eV is HSE06's by our DFT code.", "Its levels in HSE06 aren't settled, since the study in r²SCAN, with self-interaction taken out, traps a hole on it, and the hybrid binds it less than that study does, and by under 0.6 eV if at all, on a structure from that study.", "Counting from the valence-band top, the study from r²SCAN's energies, in the same gap, has (+1/0) at 0.49 eV; (0/−2) at 4.35 eV. That study's energy at a charge of +1 isn't plain r²SCAN's, whose self-interaction tends to spread a carrier. The trapped hole's energy is taken from its orbital, as calculated in the same structure without that carrier. Not all of that study's levels are settled.", "These further numbers aren't settled. By HSE06's own states, at +1, 0, −1 and −2, (+1/0) lies 0.08 eV inside the valence band, and (0/−2) lies 1.13 eV below the conduction-band bottom. The energy of so spread a hole depends on the cell. At its one k-point, the perfect crystal's highest filled level lies 0.17 eV below the valence-band top, and the hole gains up to 0.14 eV by exchange with itself.", "The remaining notes are on the crystal's structure and ground state.", "The crystal lies 37 meV per atom above another structure of this formula, one built by analogy with a form of NiSeO₃, in space group C2/c."], "on_the_method": {"known_error": "This sort of defect wasn't checked systematically, but donors' levels deeper than 0.1 eV were 0.3 eV from measured ones on average, and anion vacancies' 0.5 eV."}}, "run_times": {"this_property": ["Our DFT code, r²SCAN single point (20 atoms, 54 k-points): 10 s on 4 vCPUs (AMD EPYC).", "Our DFT code, HSE06 single point with band energies (20 atoms, 24 k-points, bands at 2 k-points): 53 s on 16 vCPUs (AMD EPYC).", "Our DFT code, r²SCAN single point with band energies (20 atoms, 96 k-points, bands at 4 k-points): 14 s on 4 vCPUs (AMD EPYC).", "Our DFT code, r²SCAN DFPT Γ-point phonons, permittivity and Born charges with their ground state (20 atoms, 54 k-points, further k-points of its own for the field's response): 34 s on 16 vCPUs (AMD EPYC).", "pydefect, finite-size charge corrections, 26 runs: 2 to 5 s each on 4 vCPUs, summing to 63 s.", "Its runs, timed or not, include those on the perfect crystal, and the semilocal search for the defect's structures."]}}